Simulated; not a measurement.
{"formula": "YMg2Ru", "space_group": "Cmcm", "property": "electric field gradients and quadrupole couplings", "method": {"name": "r²SCAN", "program": "dft", "known_error": "In our tests on 74 crystals, 83 quadrupole couplings of various elements lay typically 10% from the measured ones, and within 25% four times in five, though small ones can be far off."}, "notes": ["The gradients are for atoms at rest. Vzz is the tensor's principal value of largest size. A coupling is the size of eQVzz/h, for the isotope's tabulated quadrupole moment Q (Stone, IAEA, INDC(NDS)-0833, 2021)."], "caution": "Some of these results are doubtful; see the notes after them.", "values": {"sites": {"Y": {"Vzz_1e21_V_per_m2": 6.93, "asymmetry": 0.69}, "Mg": {"Vzz_1e21_V_per_m2": 1.34, "asymmetry": 0.8, "Vzz_axis": "at 76° to its shortest bond (to Ru)", "isotope": "25Mg", "quadrupole_coupling_size_MHz": 6.44, "highest_NQR_line_MHz": 1.76}, "Ru": {"Vzz_1e21_V_per_m2": 5.53, "asymmetry": 0.72, "isotope": "101Ru", "quadrupole_coupling_size_MHz": 61.5, "highest_NQR_line_MHz": 17.0}}}, "structure": {"cell": {"a": 4.139, "b": 9.828, "c": 8.387}, "sites": [["Y", "4c", 0, 0.0592, 0.25], ["Mg", "8f", 0, 0.3437, 0.0579], ["Ru", "4c", 0, 0.7627, 0.25]], "relaxed_in": "r²SCAN", "starting_structure": "a calculated one from the Alexandria database"}, "ground_state": {"method": "r²SCAN", "program": "dft", "energy_above_hull_meV_per_atom": 47, "magnetic_order": "none"}, "notes_on_the_results": {"notes": ["At Y and Ru, a coarser mesh of k-points may change the gradient by up to a quarter, or by 0.04 × 10²¹ V/m² where it is small.", "Where the asymmetry is near 1, Vzz's sign and axis say little."]}, "run_times": {"this_property": ["r²SCAN single point with electric field gradients, 2 runs (8 atoms): 9 s (1,080 k-points) and 15 s (2,520 k-points) on 16 vCPUs (AMD EPYC)."]}}